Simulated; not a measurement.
{"formula": "La2Ir3GaAl4", "space_group": "P-4m2", "property": "Bader charges", "method": {"name": "r²SCAN, with Bader's analysis of the density", "program": "our DFT code", "known_error": "In our tests on over 100 crystals, our DFT code's and VASP's mean charges of an element differed by 0.01 e in the median, and by about 0.3 e at most, in perchlorates, where our DFT code's match a calculation with all the electrons."}, "notes": ["Sites are numbered by element in the order of the structure's list, and are given only where an element's atoms differ by 0.05 e or more.", "A Bader charge is not an oxidation state: in a salt it's usually smaller, and in an alloy it also counts how the atoms share the space.", "Our own script averages the atoms' charges, and gives any maximum of the density on a bond between two like atoms of a non-metal or metalloid to those atoms.", "Electrons between the atoms, as in an electride, count as an atom's unless the density has a maximum there.", "The values leave out spin–orbit coupling."], "structure": {"cell": {"a": 4.223, "c": 10.754}, "sites": [["La", "2g", 0, 0.5, 0.2509], ["Ir", "1a", 0, 0, 0], ["Ir", "2g", 0, 0.5, 0.6306], ["Ga", "1b", 0.5, 0.5, 0], ["Al", "1c", 0.5, 0.5, 0.5], ["Al", "1d", 0, 0, 0.5], ["Al", "2g", 0, 0.5, 0.8684]], "relaxed_in": "r²SCAN", "starting_structure": "a calculated one from the Alexandria database"}, "values": {"mean_charges_e": {"La": 1.57, "Ir": -3.05, "Ga": -0.89, "Al": 1.72}, "charges_of_unlike_sites_e": {"Ir1": -2.55, "Ir2": -3.3, "Al1": 1.84, "Al2": 1.84, "Al3": 1.61}, "mean_basin_volumes_Å3": {"La": 21.0, "Ir": 32.7, "Ga": 20.9, "Al": 7.7}}, "ground_state": {"method": "r²SCAN", "program": "our DFT code", "energy_above_hull_meV_per_atom": 105, "magnetic_order": "none"}, "run_times": {"this_property": ["Our DFT code, r²SCAN single point with Bader charges (10 atoms, 432 k-points): 41 s on 4 vCPUs (Intel Xeon)."]}}